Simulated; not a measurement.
{"formula": "Zr3Co3Zn", "space_group": "Cmcm", "property": "Bader charges", "method": {"name": "r²SCAN, with Bader's analysis of the density", "program": "our DFT code", "known_error": "In our tests on over 100 crystals, our DFT code's and VASP's mean charges of an element differed by 0.01 e in the median, and by about 0.3 e at most, in perchlorates, where our DFT code's match a calculation with all the electrons."}, "notes": ["Sites are numbered by element in the order of the structure's list, and are given only where an element's atoms differ by 0.05 e or more.", "A Bader charge is not an oxidation state: in a salt it's usually smaller, and in an alloy it also counts how the atoms share the space.", "Our own script averages the atoms' charges, and gives any maximum of the density on a bond between two like atoms of a non-metal or metalloid to those atoms.", "Electrons between the atoms, as in an electride, count as an atom's unless the density has a maximum there.", "The remaining notes are on the crystal's structure and ground state.", "r²SCAN puts the magnetic metals Cr, Fe and Co too low in energy beside many of their compounds, so one that has been made can seem unstable, most of all where that element is among its competing phases."], "values": {"mean_charges_e": {"Zr": 1.37, "Co": -1.25, "Zn": -0.34}, "charges_of_unlike_sites_e": {"Co1": -1.41, "Co2": -1.18}, "mean_basin_volumes_Å3": {"Zr": 14.8, "Co": 17.1, "Zn": 14.9}}, "structure": {"cell": {"a": 4.01, "b": 9.072, "c": 12.137}, "sites": [["Zr", "4c", 0, 0.0159, 0.25], ["Zr", "8f", 0, 0.3016, 0.1043], ["Co", "4c", 0, 0.7452, 0.25], ["Co", "8f", 0, 0.4059, 0.5939], ["Zn", "4a", 0, 0, 0]], "relaxed_in": "r²SCAN", "starting_structure": "a calculated one from the Alexandria database"}, "ground_state": {"method": "r²SCAN", "program": "our DFT code", "energy_above_hull_meV_per_atom": 82, "magnetic_order": "none"}, "run_times": {"this_property": ["Our DFT code, r²SCAN single point with Bader charges (14 atoms, 384 k-points): 28 s on 16 vCPUs (AMD EPYC)."]}}